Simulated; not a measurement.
{"material": "amorphous Hf₆₀Y₂₂Al₁₈ oxynitride with 20% N", "family": "amorphous high-κ oxides", "design": {"base": "Hf", "second": "Y", "second_percent": 22, "third": "Al", "third_percent": 18, "fourth": null, "fourth_percent": 0, "nitrogen": 20}, "nominal_atomic_percent": {"Al": 6.83, "Hf": 22.76, "N": 12.41, "O": 49.66, "Y": 8.34}, "method": "The learned potential PET-MAD-S 1.6 cooled 6 melts of about 100 atoms (starting temperature 4200 to 4500 K) at 92 to 99 K/ps, with its pressure corrected to DFT's, to 45% of their starting temperature, and then to 300 K in a few ps. r²SCAN+rVV10 then relaxed each glass's atoms and volume at 0 K. Springs kept the hot anions from pairing. So fast a quench leaves more disorder than a real glass has, and the composition may really crystallise or unmix. VASP then calculated the cells in r²SCAN+rVV10 at one k-point, without spin. A cell counts as relaxed if no force is over 0.15 eV/Å. A learned potential proposes how the ions follow a strain or a field, and directions in which it slides are pinned. That can leave one cell's modulus a fifth too high. The moduli are Voigt's averages, an upper bound. Neighbours are counted within 1.32 times the cation's usual distance to its three nearest anions, and their means are over the cations. The mean bond length averages each kind of bond's median. The formation energy is from the elements' crystals and molecules, whose runs had their own cutoff and k-meshes, with no correction. The electrons' responses are plain r²SCAN's. The spectrum is of independent electrons on a finer mesh, with the empty bands raised by HSE06's shift. Tauc's line is fitted where α is 30,000 to 200,000 per cm, and no gap is given where it ends well below the cells' lowest transitions. The index is at 633 nm, from ε∞ in a finite field, with that spectrum's dispersion.", "check_against_measurements": {"summary": "Against measurements on dense films and bulk glasses of oxides and oxynitrides, this method's mean error, and its root-mean-square error in a change, were: density 1% low and 5% (45 cases); Young's modulus 18% low and 21% (29 cases); index 1% high and 3% (34 cases); dielectric constant κ 3% low and 37% (76 cases); Tauc gap 13% low and 23% (31 cases, and 1 with no value). Over amorphous materials of all sorts, they were 1% high and 2% for 50 bond lengths, and 1% high and 13% for 53 coordination numbers. No formation energy or thermal conductivity was compared.", "properties": {"density": {"bar": "met", "least_change_taken_as_resolved": "12%"}, "Young's modulus": {"bar": "missed, with an error in a change of 21% (23% among films), against a bar of 11% and 64% for predicting no change", "least_change_taken_as_resolved": "26%"}, "refractive index": {"bar": "missed, with an error in a change of 4.1% among films, against a bar of 3.5% and 19% for predicting no change", "least_change_taken_as_resolved": "7%"}, "dielectric constant κ": {"bar": "missed, with an error in a change of 37% (45% among films), against a bar of 15% and 90% for predicting no change", "least_change_taken_as_resolved": "57%"}, "Tauc gap": {"bar": "missed, with an error in a change of 23%, against a bar of 9% and 39% for predicting no change", "least_change_taken_as_resolved": "26%"}, "mean bond length": {"bar": "missed, with an error in a change of 2.7% among films, against a bar of 2% and 22% for predicting no change", "least_change_taken_as_resolved": "4%"}, "mean coordination number": {"bar": "missed, with an error in a change of 13% (15% among films), against a bar of 10% and 69% for predicting no change", "least_change_taken_as_resolved": "17%"}}}, "density_g_per_cm3": {"mean": 7.684, "standard_error": 0.119, "cells": 6}, "youngs_modulus_gpa": {"mean": 144.269, "standard_error": 4.652, "cells": 6}, "refractive_index": {"mean": 2.14, "standard_error": 0.021, "cells": 4}, "static_dielectric_constant": {"mean": 17.943, "standard_error": 1.091, "cells": 4}, "tauc_gap_ev": {"mean": 3.955, "standard_error": 0.112, "cells": 4}, "mean_coordination": {"mean": 5.794, "standard_error": 0.062, "cells": 6}, "mean_bond_length_angstrom": {"mean": 2.127, "standard_error": 0.003, "cells": 6}, "formation_energy_ev_per_atom": {"mean": -3.233, "standard_error": 0.01, "cells": 6}, "reuss_lower_bound_on_youngs_modulus_gpa": 134.942, "neighbours": {"Al": {"N": {"number": 1.024, "median_distance_angstrom": 1.857}, "O": {"number": 3.293, "median_distance_angstrom": 1.806}}, "Hf": {"N": {"number": 1.518, "median_distance_angstrom": 2.139}, "O": {"number": 4.474, "median_distance_angstrom": 2.109}}, "N": {"Al": {"number": 0.56, "median_distance_angstrom": 1.857}, "Hf": {"number": 2.773, "median_distance_angstrom": 2.139}, "Y": {"number": 0.72, "median_distance_angstrom": 2.397}}, "O": {"Al": {"number": 0.453, "median_distance_angstrom": 1.806}, "Hf": {"number": 2.057, "median_distance_angstrom": 2.109}, "Y": {"number": 0.903, "median_distance_angstrom": 2.31}}, "Y": {"N": {"number": 1.08, "median_distance_angstrom": 2.397}, "O": {"number": 5.38, "median_distance_angstrom": 2.31}}}, "spectrum": {"note": "Near and below the gap it includes the defect states that so fast a quench leaves.", "photon_energy_ev": [3.0, 3.5, 4.0, 4.5, 5.0, 5.5, 6.0, 6.5, 7.0], "epsilon_2": [0.0, 0.0, 0.039, 0.349, 1.011, 1.773, 2.755, 3.484, 4.152]}, "notes_on_the_results": {"remarks": ["HSE06's highest filled and lowest empty levels at Γ, which may be a defect's, lie 4.12, 4.13, 4.31, 3.68 eV apart in the cells. It puts the six levels on each side of the gap 0.88 eV further apart, on average, than r²SCAN does.", "Tauc's line is fitted to the cells' mean r²SCAN spectrum of independent electrons, raised by that much, where α is 30,000 to 200,000 cm⁻¹. α first reaches 10,000 cm⁻¹ at 4.20 eV and 100,000 cm⁻¹ at 5.00 eV.", "The cells' own indices are 2.145, 2.082, 2.183, 2.147, and those cells' mean density is 7.711 g/cm³."]}, "run_times": ["melt and quench on the learned potential PET-MAD-S 1.6 (with VASP's single points, to correct its pressure), 6 runs (98 to 103 atoms): 3,086 to 10,502 s each on 4 vCPUs (AMD EPYC, Intel Xeon).", "r²SCAN+rVV10 relaxation in VASP, 6 runs (98 to 103 atoms): 502 to 724 s each on 16 vCPUs (AMD EPYC, Intel Xeon).", "r²SCAN response to a field in VASP, 4 runs (98 to 100 atoms): 1,316 to 1,814 s each on 16 vCPUs (AMD EPYC).", "r²SCAN+rVV10 force constants in VASP, 4 runs (98 to 100 atoms): 405 to 1,919 s each on 16 vCPUs (AMD EPYC, Intel Xeon).", "r²SCAN+rVV10 elastic constants in VASP, 6 runs (98 to 103 atoms): 898 to 1,405 s each on 16 vCPUs (AMD EPYC, Intel Xeon).", "HSE06 levels in VASP, 4 runs (98 to 100 atoms): 250 to 441 s each on 16 vCPUs (AMD EPYC, Intel Xeon).", "r²SCAN optical spectrum in VASP, 4 runs (98 to 100 atoms): 438 to 951 s each on 16 vCPUs (AMD EPYC)."]}